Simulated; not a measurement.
{"formula": "K2Li2ZrSe4", "space_group": "C2/m", "property": "orbital make-up of the electronic states", "method": {"name": "r²SCAN, with Löwdin's projections of the states", "program": "our DFT code", "known_error": "In our tests on 61 crystals, our DFT code and VASP agreed within 0.05 eV on a centre and 1 point on a share nine times in ten, but another choice of orbitals often changes a share by 10 to 60% of itself, and typically moves a centre by 0.1 eV, or by 0.3 for an early metal's d and 0.7 for a metal's p."}, "notes": ["Our DFT code projects the states on free atoms' orbitals, made orthogonal by Löwdin's method, and our own script averages over energy, so counts and shares are approximate.", "A shell's centre is the mean energy of the middle 80% of its filled states, over all its element's atoms, and its marks are the means around their 10% and 90% points. Its count includes its share of the bonds, so a formally empty shell has one too.", "Energies are from the valence-band top, and states are counted down to −17 eV. A shell may have gaps between its marks, so its centre is a mean and needn't be a level. Weight in a distant band can pull a mark far out, and the centre too.", "The shares of the highest filled and the lowest empty state are means over any states that are degenerate with them. Those within 0.3 eV can differ, since a flatter band nearby can outweigh that state.", "The rest of the states lies in shells that aren't named, such as most elements' outer s, or in no orbital, as between the atoms. Most metals' empty p shells aren't projected on, so their neighbours' counts and shares take in part of that weight.", "These states are calculated without spin–orbit coupling, which would split Se 4p.", "The remaining notes are on the crystal's structure and ground state.", "The gap in r²SCAN is typically 20 to 30% too narrow, by our tests."], "structure": {"cell": {"a": 15.013, "b": 4.057, "c": 7.707, "beta": 110.25}, "sites": [["K", "4i", 0.1377, 0, 0.561], ["Li", "4i", 0.3192, 0, 0.0153], ["Zr", "2a", 0, 0, 0], ["Se", "4i", 0.1911, 0, 0.1746], ["Se", "4i", 0.4862, 0, 0.231]], "relaxed_in": "r²SCAN", "starting_structure": "a calculated one from the Alexandria database"}, "values": {"filled_shells": {"K 3p": {"electrons_per_atom": 6.0, "centre_eV": -13.61, "lower_mark_eV": -13.7, "upper_mark_eV": -13.5}, "Zr 4d": {"electrons_per_atom": 2.6, "centre_eV": null, "lower_mark_eV": null, "upper_mark_eV": -1.3}, "Se 4p": {"electrons_per_atom": 5.0, "centre_eV": -1.76, "lower_mark_eV": -3.1, "upper_mark_eV": -0.5}}, "shares_within_0.3_eV_of_the_valence_band_top_percent": {"Se 4p": 96, "Zr 4d": 1, "the rest": 2}, "shares_within_0.3_eV_of_the_conduction_band_bottom_percent": {"Zr 4d": 80, "Se 4p": 11, "the rest": 9}, "shares_of_the_highest_filled_state_percent": {"Se 4p": 99, "the rest": 1}, "shares_of_the_lowest_empty_state_percent": {"Zr 4d": 84, "Se 4p": 7, "the rest": 10}}, "ground_state": {"method": "r²SCAN", "program": "our DFT code", "energy_above_hull_meV_per_atom": 0, "magnetic_order": "none"}, "notes_on_the_results": {"notes": ["Part of Zr 4d lies far down, among the s bands, which pull its lower mark down to −8.1 eV, and can pull its centre too, which comes out at −2.64 eV, so neither is given as a value.", "The highest energy at which K 3p holds most of the states is −13.52 eV, and the next band begins 0.90 eV above that."]}, "run_times": {"this_property": ["Our DFT code, r²SCAN single point with density of states (9 atoms, 196 k-points, 1,568-point k-mesh for the density of states): 30 s on 16 vCPUs (AMD EPYC)."]}}